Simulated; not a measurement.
{"formula": "C9H6N2O", "space_group": "P-1", "property": "relaxed structure and formation energy", "method": {"name": "r²SCAN+rVV10", "program": "dft", "known_error": "On molecular and organic crystals with hydrogen in our tests, none with a Hubbard U, it put 14 formation energies 0.1 eV per atom below their measured enthalpies, and made volumes 5% too small, on average. Its competing phases and elements may have used any of our builds. Put on one zero, their energies agreed within 0.13 meV per atom in nine of ten, but about one magnetic run in fifty ended in another state."}, "notes": ["The hull is built from a list of measured and predicted phases of these elements, in the same method. Most of those were relaxed by a learned potential and then loosely by DFT, which in a few left the potential's cell as it was.", "The formation energy leaves out zero-point energy, which matters with so much hydrogen.", "The cohesive energy is relative to free atoms, and not to free molecules.", "An organic compound can lie far above the hull and still keep, since its bonds change only over high barriers.", "The groups are judged by their atoms' distances, and leave out bonds to metals.", "A label such as C1 counts that element's sites, in the structure's order.", "The formation energy is relative to graphite, H₂ molecules, O₂ molecules and N₂ molecules.", "Our list of phases has no other structure of this formula, so none was compared.", "In a crystal of molecules, the gap in r²SCAN+rVV10 was typically 35 to 45% narrower than by G₀W₀ in our tests."], "structure": {"cell": {"a": 7.192, "b": 7.585, "c": 15.279, "alpha": 86.2, "beta": 86.23, "gamma": 66.61}, "sites": [["C", "2i", 0.0398, 0.1724, 0.2281], ["C", "2i", 0.1656, 0.792, 0.7965], ["C", "2i", 0.1554, 0.3287, 0.6824], ["C", "2i", 0.1725, 0.2949, 0.1022], ["C", "2i", 0.1846, 0.808, 0.5517], ["C", "2i", 0.1918, 0.1435, 0.0509], ["C", "2i", 0.2024, 0.5998, 0.1182], ["C", "2i", 0.2262, 0.4446, 0.0658], ["C", "2i", 0.2261, 0.4737, 0.548], ["C", "2i", 0.2326, 0.6405, 0.5042], ["C", "2i", 0.2695, 0.1397, 0.9648], ["C", "2i", 0.2763, 0.3077, 0.5021], ["C", "2i", 0.2878, 0.6394, 0.4146], ["C", "2i", 0.3019, 0.4392, 0.979], ["C", "2i", 0.3252, 0.2859, 0.9288], ["C", "2i", 0.3313, 0.3095, 0.4131], ["C", "2i", 0.3377, 0.4737, 0.369], ["C", "2i", 0.3568, 0.186, 0.702], ["H", "2i", 0.0379, 0.1882, 0.2984], ["H", "2i", 0.071, 0.3826, 0.7436], ["H", "2i", 0.0742, 0.2614, 0.6479], ["H", "2i", 0.1429, 0.0263, 0.2131], ["H", "2i", 0.1519, 0.0266, 0.0775], ["H", "2i", 0.2712, 0.178, 0.5342], ["H", "2i", 0.2887, 0.019, 0.9256], ["H", "2i", 0.2901, 0.7696, 0.3818], ["H", "2i", 0.342, 0.5556, 0.952], ["H", "2i", 0.3711, 0.1797, 0.3774], ["H", "2i", 0.3901, 0.279, 0.8625], ["H", "2i", 0.3811, 0.4719, 0.2997], ["O", "2i", 0.1049, 0.3138, 0.1875], ["O", "2i", 0.1673, 0.4916, 0.6344], ["N", "2i", 0.1461, 0.9446, 0.5909], ["N", "2i", 0.1806, 0.7272, 0.1613], ["N", "2i", 0.3283, 0.7589, 0.8167], ["N", "2i", 0.4825, 0.9228, 0.282]], "relaxed_in": "r²SCAN+rVV10", "before_relaxation": {"source": "a measured one from the Crystallography Open Database", "space_group": "P-1", "cell": {"a": 7.481, "b": 7.702, "c": 15.802, "alpha": 86.93, "beta": 85.23, "gamma": 66.91}, "sites": [["C", "2i", 0.0493, 0.1757, 0.2257], ["C", "2i", 0.1426, 0.7995, 0.8], ["C", "2i", 0.1579, 0.3261, 0.6795], ["C", "2i", 0.1776, 0.2959, 0.1016], ["C", "2i", 0.1777, 0.7978, 0.5522], ["C", "2i", 0.1987, 0.1479, 0.0525], ["C", "2i", 0.2001, 0.5985, 0.1196], ["C", "2i", 0.2251, 0.4438, 0.0677], ["C", "2i", 0.2249, 0.4655, 0.5463], ["C", "2i", 0.2292, 0.6291, 0.5053], ["C", "2i", 0.2704, 0.1454, 0.9687], ["C", "2i", 0.277, 0.3024, 0.5023], ["C", "2i", 0.2846, 0.6274, 0.419], ["C", "2i", 0.2974, 0.439, 0.9832], ["C", "2i", 0.3193, 0.2893, 0.9344], ["C", "2i", 0.3321, 0.3031, 0.417], ["C", "2i", 0.337, 0.4626, 0.3752], ["C", "2i", 0.3546, 0.1959, 0.6988], ["H", "2i", 0.048, 0.195, 0.292], ["H", "2i", 0.086, 0.377, 0.74], ["H", "2i", 0.1, 0.257, 0.6486], ["H", "2i", 0.143, 0.049, 0.2095], ["H", "2i", 0.162, 0.052, 0.0743], ["H", "2i", 0.272, 0.188, 0.531], ["H", "2i", 0.29, 0.037, 0.937], ["H", "2i", 0.29, 0.755, 0.392], ["H", "2i", 0.319, 0.554, 0.96], ["H", "2i", 0.357, 0.19, 0.384], ["H", "2i", 0.365, 0.287, 0.879], ["H", "2i", 0.372, 0.464, 0.316], ["O", "2i", 0.1103, 0.316, 0.1854], ["O", "2i", 0.1647, 0.4863, 0.631], ["N", "2i", 0.1365, 0.9328, 0.5895], ["N", "2i", 0.1783, 0.7235, 0.1612], ["N", "2i", 0.2943, 0.7752, 0.8201], ["N", "2i", 0.4922, 0.9019, 0.2864]]}}, "values": {"formation_energy_eV_per_atom": 0.036, "energy_above_hull_meV_per_atom": 340, "cohesive_energy_eV_per_atom": 5.29, "band_gap_eV": 3.46, "gap_is_direct": false, "least_direct_gap_eV": 3.48, "density_g_per_cm3": 1.38, "volume_Å3_per_atom": 10.59, "magnetic_order": "none", "covalent_groups_of_non_metals_per_formula_unit": {"C9H6N2O": 1}, "dimensions_of_bonding": 0, "is_polar": false, "nearest_neighbours_Å": {"C–H": 1.08, "C–N": 1.15, "C–O": 1.36, "C–C": 1.38}, "neighbours": {"C1 and C3": "2 H at 1.09 Å (109° apart), 1 O at 1.42 Å and 1 C at 1.46 Å (O–C–C 111°)", "C2, C5, C7 and C18": "1 N at 1.15 to 1.16 Å and 1 C at 1.42 to 1.46 Å (N–C–C 178 to 180°)", "C4 and C9": "1 O at 1.36 Å and 2 C at 1.39 to 1.41 Å", "C6, C11, C12, C13, C14, C15, C16 and C17": "1 H at 1.08 Å and 2 C at 1.38 to 1.40 Å (C–C–C 119 to 121°)", "C8 and C10": "3 C at 1.40 to 1.42 Å", "H1, H2, H3, H4, H5, H6, H7, H8, H9, H10, H11 and H12": "1 C at 1.08 to 1.09 Å", "O1 and O2": "2 C at 1.36 to 1.42 Å (118° apart)", "N1, N2, N3 and N4": "1 C at 1.15 to 1.16 Å"}, "lowest_mixture_of_other_formulas": [{"formula": "C", "share_of_atoms": 0.472}, {"formula": "NH4CH2O2N", "space_group": "Ibam", "share_of_atoms": 0.306, "formation_energy_eV_per_atom": -0.731, "structure_is_from": "the Materials Project"}, {"formula": "NH3", "space_group": "P2_13", "share_of_atoms": 0.222, "formation_energy_eV_per_atom": -0.365, "structure_is_from": "the Materials Project"}], "energy_above_that_mixture_meV_per_atom": 340}, "measured": ["Measured at 295 K: a = 7.481 Å, b = 7.702 Å, c = 15.802 Å, α = 86.93°, β = 85.23° and γ = 66.91° (Acta Crystallographica E, 2007; COD 2212234). The relaxed volume is 8.6% smaller. In the measured cell, the relaxed fractional coordinates put every atom but H within 0.24 Å of its measured place, and every H within 0.31 Å. A measured place of H is often rough, above all where it was found with X-rays, which hardly see H and put it too near the atom that it is bonded to."], "notes_on_the_results": {"notes": ["DFT reaches this structure both by itself and after a learned potential has taken the relaxation's first steps. No distortion of lower symmetry was looked for, except any that an order of spins or orbitals brings, so the crystal may be unstable against one.", "Its volume ends 9% smaller than in the measured structure from which it began. The calculation leaves out thermal and zero-point expansion.", "The strongest bonds, judged by their lengths, form separate C₉H₆ON₂ groups, and the shortest contact between those is H–N at 2.36 Å. Between atoms other than H it is C–N at 3.12 Å.", "No moments survive from a start with parallel spins.", "The band gap is indirect, from the zone-boundary point k = (0.5, 0.5, 0.5) to the zone-boundary point k = (0, 0, 0.5). The least direct gap lies at the zone-boundary point k = (0, 0, 0.5). Here k is in the reciprocal axes of the conventional cell."]}, "run_times": {"relaxation_and_ground_state": ["The learned potential PET-MAD, first guess at the structure, which DFT may not use (72 atoms): 29 s on 4 vCPUs (Intel Xeon).", "r²SCAN+rVV10 single point, 2 runs (72 atoms, 12 k-points, spin-polarised): 18 to 34 s each on 16 vCPUs (Intel Xeon).", "r²SCAN+rVV10 relaxation, 4 runs (72 atoms): from 11 s (12 k-points, 2 steps) to 61 s (12 k-points, 14 steps) on 16 vCPUs (Intel Xeon), summing to 2.8 min.", "r²SCAN+rVV10 single point with band energies, 2 runs (72 atoms, 12 k-points): 13 s (bands at 15 k-points) and 46 s (bands at 63 k-points) on 16 vCPUs (Intel Xeon).", "Together these used 76 vCPU-minutes."]}}